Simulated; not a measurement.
{"formula": "LaVF6", "space_group": "Fm-3m", "property": "electric field gradients and quadrupole couplings", "method": {"name": "r²SCAN+U (U = 1 eV on V)", "program": "dft", "known_error": "In our tests on 74 crystals, none a known magnet or with a U, 83 quadrupole couplings lay typically 10% from the measured ones, but small ones can be far off, and in four salts with nearly degenerate d orbitals Fe's Mössbauer splittings were mostly 1.6 to 3 times too large."}, "notes": ["The gradients are for atoms at rest. Vzz is the tensor's principal value of largest size. A coupling is the size of eQVzz/h, for the isotope's tabulated quadrupole moment Q (Stone, IAEA, INDC(NDS)-0833, 2021).", "The gradients are those of the magnetic state, whose order, uneven filling of the orbitals or slight distortion can give a site a gradient or an asymmetry that the structure's symmetry forbids. Where it makes a site's atoms differ, the largest is given. An NQR line leaves out the hyperfine field of that order, which would split it.", "The remaining notes are on the crystal's structure and ground state.", "In our tests on five chlorides and bromides, the gap in r²SCAN with a U was up to 1.5 eV too narrow. We have tested no fluoride, whose gap may be several eV too narrow.", "r²SCAN+U can choose the wrong magnetic order, or give one to a crystal that really has none."], "caution": "The crystal's structure or ground state is in some doubt; see the notes after the results.", "values": {"sites": {"La": {"Vzz_1e21_V_per_m2": 0.38, "asymmetry": 0.0, "isotope": "139La", "quadrupole_coupling_size_MHz": 1.91, "highest_NQR_line_MHz": 0.41}, "V": {"Vzz_1e21_V_per_m2": 8.5, "asymmetry": 0.0, "isotope": "51V", "quadrupole_coupling_size_MHz": 10.7, "highest_NQR_line_MHz": 2.29}, "F": {"Vzz_1e21_V_per_m2": 7.02, "asymmetry": 0.25, "Vzz_axis": "along ⟨100⟩ (towards a neighbouring V)"}}}, "structure": {"cell": {"a": 8.547}, "sites": [["La", "4a", 0, 0, 0], ["V", "4b", 0.5, 0.5, 0.5], ["F", "24e", 0.2728, 0, 0]], "relaxed_in": "r²SCAN+U (U = 1 eV on V)", "starting_structure": "a calculated one from the Alexandria database"}, "ground_state": {"method": "r²SCAN+U", "program": "dft", "energy_above_hull_meV_per_atom": 93, "magnetic_order": "ferromagnetic", "kind_of_order_is_decided_in_this_method": false}, "notes_on_the_results": {"notes": ["By Löwdin's projections, F's p orbital along the axis of Vzz holds 1.79 electrons, and the two across it 1.92 each on average. These counts move charge from anions to cations, so they compare only between sites with like neighbours, and to about 0.03 electron. In our tests an imbalance of under 0.2 electron followed the gradient poorly.", "The remaining notes are on the crystal's structure and ground state.", "The magnetic order is undecided, since the lowest states are too close to rank with confidence.", "The gap depends on the order: in r²SCAN+U and on the same k-points, another state, with opposed spins and no net moment, has a gap that is 0.09 eV wider.", "The electrons with a U may settle in several states, and this is the lowest that a search found in this cell."]}, "run_times": {"this_property": ["r²SCAN+U single point with electric field gradients (8 atoms, 6×6×6 k-mesh, spin-polarised): 18 s on 4 vCPUs (AMD EPYC).", "r²SCAN+U single point (8 atoms, 6×6×6 k-mesh, spin-polarised): 20 s on 4 vCPUs (AMD EPYC).", "Together these used 2.5 vCPU-minutes."]}}